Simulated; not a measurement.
{"formula": "ZrMn10Si2", "space_group": "P2_1", "property": "electric field gradients and quadrupole couplings", "method": {"name": "r²SCAN", "program": "dft", "known_error": "In our tests on 74 crystals, none a known magnet or with a U, 83 quadrupole couplings lay typically 10% from the measured ones, but small ones can be far off, and in four salts with nearly degenerate d orbitals Fe's Mössbauer splittings were mostly 1.6 to 3 times too large."}, "notes": ["The gradients are for atoms at rest. Vzz is the tensor's principal value of largest size. A coupling is the size of eQVzz/h, for the isotope's tabulated quadrupole moment Q (Stone, IAEA, INDC(NDS)-0833, 2021). A site's number counts its element's sites in the structure's order.", "The gradients are those of the magnetic state, whose order, uneven filling of the orbitals or slight distortion can give a site a gradient or an asymmetry that the structure's symmetry forbids. Where it makes a site's atoms differ, the largest is given. An NQR line leaves out the hyperfine field of that order, which would split it.", "The remaining notes are on the crystal's structure and ground state.", "A non-collinear magnetic order, of which none was calculated, may be lower.", "r²SCAN can give a metal moments that are too large, or that the real one lacks, and can choose the wrong order.", "r²SCAN's large moments on Mn made several metals' volumes over 5% too large in our tests."], "caution": "Some of these results are doubtful; see the notes after them.", "structure": {"cell": {"a": 6.52, "b": 8.492, "c": 6.6, "beta": 98.1}, "sites": [["Zr", "2a", 0.1287, 0, 0.375], ["Mn", "2a", 0.1184, 0.9715, 0.8855], ["Mn", "2a", 0.156, 0.3405, 0.3464], ["Mn", "2a", 0.1584, 0.6475, 0.3424], ["Mn", "2a", 0.218, 0.2186, 0.7228], ["Mn", "2a", 0.2259, 0.7288, 0.7149], ["Mn", "2a", 0.2503, 0.4774, 0.976], ["Mn", "2a", 0.381, 0.8129, 0.1112], ["Mn", "2a", 0.3842, 0.4735, 0.6294], ["Mn", "2a", 0.3891, 0.1658, 0.1056], ["Mn", "2a", 0.4791, 0.9754, 0.7285], ["Si", "2a", 0.0018, 0.7104, 0.9806], ["Si", "2a", 0.4862, 0.2161, 0.4965]], "relaxed_in": "r²SCAN", "starting_structure": "a calculated one from the Alexandria database"}, "values": {"sites": {"Zr": {"Vzz_1e21_V_per_m2": 2.88, "asymmetry": 0.45, "isotope": "91Zr", "quadrupole_coupling_size_MHz": 12.2, "highest_NQR_line_MHz": 3.54}, "Mn1": {"Vzz_1e21_V_per_m2": -4.07, "asymmetry": 0.71, "Vzz_axis": "at 21° to its shortest bond (to Si)", "isotope": "55Mn", "quadrupole_coupling_size_MHz": 32.5, "highest_NQR_line_MHz": 9.02}, "Mn2": {"Vzz_1e21_V_per_m2": 4.31, "asymmetry": 0.22, "Vzz_axis": "at 87° to its shortest bond (to Mn)", "isotope": "55Mn", "quadrupole_coupling_size_MHz": 34.4, "highest_NQR_line_MHz": 10.2}, "Mn3": {"Vzz_1e21_V_per_m2": -3.39, "asymmetry": 0.52, "Vzz_axis": "at 26° to its shortest bond (to Si)", "isotope": "55Mn", "quadrupole_coupling_size_MHz": 27.0, "highest_NQR_line_MHz": 7.74}, "Mn4": {"Vzz_1e21_V_per_m2": -2.42, "asymmetry": 0.65, "Vzz_axis": "at 45° to its shortest bond (to Si)", "isotope": "55Mn", "quadrupole_coupling_size_MHz": 19.3, "highest_NQR_line_MHz": 5.41}, "Mn5": {"Vzz_1e21_V_per_m2": -2.0, "asymmetry": 0.47, "Vzz_axis": "at 35° to its shortest bond (to Si)", "isotope": "55Mn", "quadrupole_coupling_size_MHz": 16.0, "highest_NQR_line_MHz": 4.6}, "Mn6": {"Vzz_1e21_V_per_m2": 2.79, "asymmetry": 0.29, "Vzz_axis": "at 26° to its shortest bond (to Mn)", "isotope": "55Mn", "quadrupole_coupling_size_MHz": 22.2, "highest_NQR_line_MHz": 6.57}, "Mn7": {"Vzz_1e21_V_per_m2": -1.88, "asymmetry": 0.59, "Vzz_axis": "at 41° to its shortest bond (to Mn)", "isotope": "55Mn", "quadrupole_coupling_size_MHz": 15.0, "highest_NQR_line_MHz": 4.24}, "Mn8": {"Vzz_1e21_V_per_m2": 1.67, "asymmetry": 0.44, "Vzz_axis": "at 87° to its shortest bond (to Si)", "isotope": "55Mn", "quadrupole_coupling_size_MHz": 13.3, "highest_NQR_line_MHz": 3.86}, "Mn9": {"Vzz_1e21_V_per_m2": 2.62, "asymmetry": 0.32, "Vzz_axis": "at 78° to its shortest bond (to Mn)", "isotope": "55Mn", "quadrupole_coupling_size_MHz": 20.9, "highest_NQR_line_MHz": 6.15}, "Mn10": {"Vzz_1e21_V_per_m2": -3.33, "asymmetry": 0.18, "Vzz_axis": "at 79° to its shortest bond (to Mn)", "isotope": "55Mn", "quadrupole_coupling_size_MHz": 26.6, "highest_NQR_line_MHz": 7.93}, "Si1": {"Vzz_1e21_V_per_m2": -3.07, "asymmetry": 0.4}, "Si2": {"Vzz_1e21_V_per_m2": -2.88, "asymmetry": 0.19}}}, "ground_state": {"method": "r²SCAN", "program": "dft", "energy_above_hull_meV_per_atom": 78, "magnetic_order": "ferrimagnetic"}, "notes_on_the_results": {"notes": ["By Löwdin's projections, Mn1's d orbitals hold 5.84 electrons, and dxy + dx²−y² − (dxz + dyz)/2 − dz² is −0.11, with z along the axis of Vzz; Mn2's d orbitals hold 5.72 electrons, and dxy + dx²−y² − (dxz + dyz)/2 − dz² is +0.11, with z along the axis of Vzz; Mn3's d orbitals hold 5.72 electrons, and dxy + dx²−y² − (dxz + dyz)/2 − dz² is −0.10, with z along the axis of Vzz. These counts move charge from anions to cations, so they compare only between sites with like neighbours, and to about 0.03 electron. A positive imbalance makes Vzz more positive, but uneven p orbitals, which aren't counted, often outweigh it.", "At Zr, Si1 and Si2, a coarser mesh of k-points may change the gradient by up to a quarter, or by 0.04 × 10²¹ V/m² where it is small.", "The remaining notes are on the crystal's structure and ground state.", "The crystal's relaxation began in space group Cmcm with 26 atoms in the primitive cell, and didn't keep that symmetry."]}, "run_times": {"this_property": ["r²SCAN single point with electric field gradients, 2 runs (26 atoms, spin-polarised): 4.3 min (150 k-points) and 7.8 min (288 k-points) on 16 vCPUs (Intel Xeon).", "r²SCAN single point (26 atoms, 256 k-points, spin-polarised): 12 min on 16 vCPUs (Intel Xeon).", "Together these used 6.4 vCPU-hours."]}}